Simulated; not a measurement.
{"formula": "Zr3Co2Si4", "space_group": "C2/m", "property": "orbital make-up of the electronic states", "method": {"name": "r²SCAN, with Löwdin's projections of the states", "program": "our DFT code", "known_error": "In our tests on 61 crystals, our DFT code and VASP agreed within 0.05 eV on a centre and 1 point on a share nine times in ten, but another choice of orbitals often changes a share by 10 to 60% of itself, and typically moves a centre by 0.1 eV, or by 0.3 for an early metal's d and 0.7 for a metal's p."}, "notes": ["Our DFT code projects the states on free atoms' orbitals, made orthogonal by Löwdin's method, and our own script averages over energy, so counts and shares are approximate.", "A shell's centre is the mean energy of the middle 80% of its filled states, over all its element's atoms, and its marks are the means around their 10% and 90% points. Its count includes its share of the bonds, so a formally empty shell has one too.", "Energies are from the Fermi level, and states are counted down to −12 eV, or −17 for Zr 4d and Si 3p. A shell may have gaps between its marks, so its centre is a mean and needn't be a level. Weight in a distant band can pull a mark far out, and the centre too.", "Densities of states are of both spins, and are converged to about 5%, except beside narrow peaks and in dips. Those at the Fermi level are averaged over about 0.1 eV, so beside a steep edge they take in its tail.", "The rest of the states lies in shells that aren't named, such as most elements' outer s, or in no orbital, as between the atoms. Most metals' empty p shells aren't projected on, so their neighbours' counts and shares take in part of that weight.", "The remaining notes are on the crystal's structure and ground state.", "r²SCAN puts the magnetic metals Cr, Fe and Co too low in energy beside many of their compounds, so one that has been made can seem unstable, most of all where that element is among its competing phases.", "r²SCAN can give a metal moments that are too large, or that the real one lacks, and can choose the wrong order."], "values": {"filled_shells": {"Zr 4d": {"electrons_per_atom": 3.2, "centre_eV": -2.73, "lower_mark_eV": -7.1, "upper_mark_eV": -0.6}, "Co 3d": {"electrons_per_atom": 8.0, "centre_eV": -2.37, "lower_mark_eV": -4.2, "upper_mark_eV": -0.9}, "Si 3p": {"electrons_per_atom": 3.0, "centre_eV": -3.9, "lower_mark_eV": -7.1, "upper_mark_eV": -1.6}}, "states_at_the_fermi_level_per_eV_per_atom": 0.3, "mean_states_per_eV_per_atom_in_ranges_from_the_fermi_level": {"−1.5 to 0 eV": 0.58, "−0.3 to 0 eV": 0.37, "0 to 0.3 eV": 0.52, "0 to 1.5 eV": 0.5}, "shares_at_the_fermi_level_percent": {"Zr 4d": 48, "Co 3d": 33, "Si 3p": 12, "the rest": 7}, "states_at_the_fermi_level_per_eV_per_atom_of_its_element": {"Zr 4d": 0.43, "Co 3d": 0.45, "Si 3p": 0.081}}, "structure": {"cell": {"a": 9.833, "b": 3.914, "c": 7.548, "beta": 108.15}, "sites": [["Zr", "2a", 0, 0, 0], ["Zr", "4i", 0.3745, 0, 0.3055], ["Co", "4i", 0.3145, 0, 0.6405], ["Si", "4i", 0.0906, 0, 0.4075], ["Si", "4i", 0.2839, 0, 0.9254]], "relaxed_in": "r²SCAN", "starting_structure": "a calculated one from the Alexandria database"}, "ground_state": {"method": "r²SCAN", "program": "our DFT code", "energy_above_hull_meV_per_atom": 40, "magnetic_order": "antiferromagnetic"}, "notes_on_the_results": {"notes": ["Within 1.5 eV of the Fermi level the density of states, per eV and atom and averaged over about 0.1 eV, is highest (0.94) at the lower end of that range. Within 1.5 eV of the Fermi level it is lowest (0.30) at the Fermi level."]}, "run_times": {"this_property": ["Our DFT code, r²SCAN single point with density of states (18 atoms, 180 k-points, 1,071-point k-mesh for the density of states, spin-polarised): 75 s on 16 vCPUs (AMD EPYC)."]}}